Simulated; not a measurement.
{"layers_of": "EtCp", "formula": "C7H9", "series": "Only the coverage changes.", "abbreviations": {"EtCp": "ethylcyclopentadienyl, C7H9"}, "face": "RuAl(110)", "about": "Part of a network of reactions for the thermal atomic layer deposition of RuAl on itself. The slab was cut from the crystal at rev-vdW-DF2's lattice (a = 2.993 Å), and is 6.3 Å thick, with its lowest 50% of atoms held and Al and Ru outermost. In rev-vdW-DF2 its surface energy is 42% above that of the lowest face that was tried, (100), at chemical potentials midway between those of the film's equilibria with its two neighbouring solids. In rev-vdW-DF2's tests of this slab with Cl, CO and an adatom, a finer k-mesh than the energies' moved an energy of adsorption by up to 0.007 eV (0.4%), a wider cell (where the site was the same) by 0.01 eV (0.6%), and more held layers by 0.05 eV (2.7%), where the percentages are of those energies' mean size. The clean slab has no moment in rev-vdW-DF2, but r²SCAN+rVV10 has a magnetic state that is 1 meV an atom lower, which isn't used.", "method": "Plane-wave PAW DFT in our DFT code. rev-vdW-DF2 made the structures and vibrations, from starts that learned potentials proposed, and r²SCAN+rVV10, optB88-vdW and RPBE are single points on those structures. optB88-vdW is close kin to rev-vdW-DF2, so their agreement shows little. RPBE has no dispersion, so it binds large fragments too weakly, to the slab and to each other. A star marks what is adsorbed. Energies are electronic, with no zero-point energy unless they say so. PET-MAD ran with D3 dispersion. The slab is Al32Ru32, with its lowest 32 atoms held, in a cell of 1.01 nm² by 25 Å, with a dipole correction. Its k-mesh is 2×2 shifted for structures and 3×3 for energies, which are extrapolated from a Gaussian smearing of 0.2 eV. Each energy had a search for lower electronic states. rev-vdW-DF2's also tested for a magnet, and the other methods have spin only where it found one. Each layer is the lowest that was found with every copy whole and touching the slab, and with no atom of the slab over about 1.8 Å from its site. It has to repeat with the cell, so an order that doesn't fit is missed. Copies may not come within bonding distance, of about 1.25 single bonds, except by metal, Si or B atoms, or as bare P. Nothing here tests a layer against breaking up, or against a compound of the film. The cell holds only a few copies, and some counts can't pack evenly in it. So where the binding jumps, and by how much, depends on the cell as well as on the ligand. ", "known_errors": ["Against 9 binding energies of H, O and small molecules on Ru, Rh and Ir, derived from measurements, the mean absolute error was 0.33 eV (29% of the mean size) in rev-vdW-DF2, 0.49 (43%) in r²SCAN+rVV10, 0.33 (29%) in optB88-vdW and 0.29 (25%) in RPBE. In rev-vdW-DF2, all of them were too strong. RPBE's error is mostly that of NH₃ and two alkanes, which it binds too weakly or not at all. In rev-vdW-DF2, 7 differences between them of over 0.2 eV (0.61 on average) were 25% off, and 100% had the right sign. So rev-vdW-DF2 missed our pass mark (0.2 eV and 25%, with differences under 50% off and 85% right in sign). Trends between faces are barely tested. No measured case had a halogen, a precursor or a large ligand, or was on Mo or a compound.", "Against the 7 densest layers seen in vacuum on Ru and Rh, the mean absolute error was 0.10 of a layer (17% of the mean size) in rev-vdW-DF2, 0.14 (23%) in r²SCAN+rVV10, 0.10 (17%) in optB88-vdW and 0.08 (14%) in RPBE. Ours end where one more molecule binds by under 30 kT, partly at assumed temperatures, and Cl's and Br's were 56% and 31% too dense in rev-vdW-DF2, though slow sticking may limit the measured ones. Against 2 measured falls of binding with coverage on Ru, the mean absolute error was 0.18 eV (41% of the mean size) in rev-vdW-DF2, 0.15 (34%) in r²SCAN+rVV10, 0.18 (40%) in optB88-vdW and 0.07 (16%) in RPBE. So rev-vdW-DF2 met our pass mark (20% in the layers, and 0.2 eV and 50% in the falls). No measured case was of a large ligand, or on Mo or a compound.", "For 42 random fragments and faces, a search twice as long from another seed differed by 0.010 eV a copy on average over 216 counts (4% of their mean change with coverage), and 0.24 at worst, where no atom of the slab had moved by over 0.8 Å. Where one had, it was 0.037 eV a copy on average over 69 counts (11% of their mean change with coverage), and 0.23 at worst.", "In 54 random cases with no spin in the narrower cells, VASP's r²SCAN+rVV10 gave the changes in a copy's mean energy with coverage within 0.011 eV of this program's on average (2.4% of their mean size), and 0.05 eV at worst."], "search": "At each count the learned potential PET-MAD began 64 to 96 relaxations, of ordered and random arrangements and of changes to the lowest. Another learned potential also ranked the lowest, with short anneals. DFT relaxed up to 5 of each count, and a lower one may exist.", "reaction": "7 CH4(g) → (EtCp)* + 9.5 H2(g)", "how_to_read": "A further copy's energy is the mean for those added since the row before. Structures have z from the clean slab's highest atom, and leave out H. Distances between copies leave out H.", "clean_face_in_rev-vdW-DF2": {"sides_Å": [[10.37, 0.0], [-3.46, 9.77]], "repeats_of_its_smallest_cell": 8, "work_function_eV": 4.91, "highest_atoms_Å": "Al 6.91 6.11 -2.12; Al 1.73 6.11 -2.12; Al 5.18 3.67 -2.12; Al 8.64 1.22 -2.12; Al 0.00 3.67 -2.12; Al 3.46 1.22 -2.12; Al 3.46 8.55 -2.12; Al -1.73 8.55 -2.12; Ru 4.32 6.11 -2.13; Ru -0.86 6.11 -2.13; Ru 2.59 3.67 -2.13; Ru 6.05 1.22 -2.13; Ru 7.78 3.67 -2.13; Ru 0.86 1.22 -2.13; Ru 0.86 8.55 -2.13; Ru 6.05 8.55 -2.13; Al 5.18 7.33 0.00; Al 0.00 7.33 0.00; Al 3.46 4.89 0.00; Al 6.91 2.44 0.00; Al -1.72 4.88 0.00; Al 1.73 2.44 0.00; Al 5.18 0.00 0.00; Al 0.00 0.00 0.00; Ru 6.05 4.89 -0.03; Ru 0.87 4.89 -0.03; Ru 4.32 2.44 -0.03; Ru 7.78 0.00 -0.03; Ru -0.86 2.44 -0.03; Ru 2.59 0.00 -0.03; Ru 2.59 7.33 -0.03; Ru -2.59 7.33 -0.03"}, "layers": [{"copies": 1, "per_nm²": 1.0, "each_further_copy_eV": {"rev-vdW-DF2": 5.19, "r²SCAN+rVV10": 5.86, "optB88-vdW": 5.33, "RPBE": 7.65, "range": "2.46 eV, 41% of their mean size (0.67 eV without RPBE)", "signs": "agree"}, "in_rev-vdW-DF2": {"copies_by_their_bonds": {"C to 1 Al and 1 Ru (×2); C to 1 Ru (×3)": 1}, "bonds_to_the_slab_Å": {"C–Al": "2.41 to 2.50", "C–Ru": "2.12 to 2.33"}, "mean_bader_charge_e": -0.74, "work_function_eV": 3.98, "largest_move_of_a_slab_atom_Å": 0.25, "structure_Å": "C 1.62 5.02 3.02; C 1.61 6.52 3.24; C 2.46 7.37 2.33; C 3.89 7.27 2.08; C 4.51 8.65 2.08; C 3.41 9.59 2.10; C 2.16 8.76 2.05"}}, {"copies": 2, "per_nm²": 2.0, "each_further_copy_eV": {"rev-vdW-DF2": 5.5, "r²SCAN+rVV10": 6.24, "optB88-vdW": 5.6, "RPBE": 8.07, "range": "2.57 eV, 40% of their mean size (0.74 eV without RPBE)", "signs": "agree"}, "mean_of_all_copies_eV": {"rev-vdW-DF2": 5.35, "r²SCAN+rVV10": 6.05, "optB88-vdW": 5.46, "RPBE": 7.86}, "in_rev-vdW-DF2": {"copies_by_their_bonds": {"C to 1 Al and 1 Ru (×2); C to 1 Ru (×3)": 2}, "bonds_to_the_slab_Å": {"C–Al": "2.49 to 2.55", "C–Ru": "2.13 to 2.39"}, "to_the_nearest_other_copy_Å": "3.74", "mean_bader_charge_e": -0.74, "work_function_eV": 3.57, "largest_move_of_a_slab_atom_Å": 0.25, "structure_Å": "C 0.69 9.85 3.94; C 0.65 9.00 2.67; C 2.02 8.63 2.15; C 2.56 7.31 2.34; C 3.97 7.39 2.10; C 4.40 8.83 2.10; C 3.18 9.61 2.09; C -2.77 4.97 3.94; C -2.80 4.11 2.67; C -1.43 3.75 2.15; C -0.90 2.42 2.34; C 0.52 2.51 2.10; C 0.94 3.94 2.11; C -0.28 4.72 2.09"}}, {"copies": 3, "per_nm²": 3.0, "each_further_copy_eV": {"rev-vdW-DF2": 6.11, "r²SCAN+rVV10": 6.79, "optB88-vdW": 6.12, "RPBE": 9.17, "range": "3.06 eV, 43% of their mean size (0.68 eV without RPBE)", "signs": "agree"}, "mean_of_all_copies_eV": {"rev-vdW-DF2": 5.6, "r²SCAN+rVV10": 6.3, "optB88-vdW": 5.68, "RPBE": 8.3}, "in_rev-vdW-DF2": {"copies_by_their_bonds": {"C to 1 Al and 1 Ru (×2); C to 1 Ru (×3)": 1, "C to 1 Al and 1 Ru (×3); C to 1 Ru (×2)": 1, "C to 1 Al; C to 1 Al and 1 Ru (×2); C to 1 Ru (×2)": 1}, "bonds_to_the_slab_Å": {"C–Al": "2.12 to 2.46", "C–Ru": "2.11 to 2.54"}, "to_the_nearest_other_copy_Å": "3.33", "mean_bader_charge_e": -1.03, "work_function_eV": 3.48, "largest_move_of_a_slab_atom_Å": 0.33, "structure_Å": "C 4.59 10.15 4.83; C 4.93 10.63 3.41; C 4.29 9.74 2.38; C 2.88 9.71 2.07; C 2.38 8.29 2.06; C 3.56 7.45 2.06; C 4.74 8.40 2.07; C 2.27 3.71 4.28; C 2.59 3.95 2.80; C 2.50 2.68 1.97; C 3.48 1.65 2.18; C 2.81 0.33 2.12; C 1.40 0.55 1.89; C 1.10 2.03 1.82; C -0.72 5.83 4.28; C -0.60 6.20 2.80; C -1.76 5.70 1.97; C -1.91 4.16 1.82; C -3.41 3.94 1.89; C -4.08 5.21 2.12; C -3.07 6.28 2.18"}}, {"copies": 4, "per_nm²": 3.9, "each_further_copy_eV": {"rev-vdW-DF2": 6.41, "r²SCAN+rVV10": 6.96, "optB88-vdW": 6.65, "RPBE": 9.98, "range": "3.57 eV, 48% of their mean size (0.55 eV without RPBE)", "signs": "agree"}, "mean_of_all_copies_eV": {"rev-vdW-DF2": 5.8, "r²SCAN+rVV10": 6.46, "optB88-vdW": 5.93, "RPBE": 8.72}, "in_rev-vdW-DF2": {"copies_by_their_bonds": {"C to 1 Al and 1 Ru (×2); C to 1 Ru (×3)": 4}, "bonds_to_the_slab_Å": {"C–Al": "2.31", "C–Ru": "2.11 to 2.28"}, "to_the_nearest_other_copy_Å": "2.92", "mean_bader_charge_e": -0.99, "work_function_eV": 3.28, "largest_move_of_a_slab_atom_Å": 0.32, "structure_Å": "C 7.50 6.94 4.85; C 8.05 7.72 3.64; C 7.58 7.06 2.36; C 8.02 5.73 1.96; C 6.85 4.80 1.93; C 5.69 5.62 1.93; C 6.18 7.03 1.96; C 4.04 2.06 4.85; C 4.59 2.83 3.64; C 4.13 2.18 2.36; C 4.57 0.84 1.96; C 3.40 -0.09 1.93; C 2.24 0.73 1.93; C 2.72 2.15 1.96; C 1.15 5.27 4.85; C 0.59 4.50 3.64; C 1.05 5.16 2.36; C 2.46 5.19 1.96; C 2.94 6.60 1.93; C 1.78 7.42 1.93; C 0.61 6.49 1.96; C 8.05 0.39 4.85; C 7.50 -0.39 3.64; C 7.96 0.27 2.36; C 9.37 0.30 1.96; C 9.86 1.71 1.93; C 8.70 2.53 1.93; C 7.53 1.61 1.96"}}], "denser_layers": "With 5 copies PET-MAD's relaxations left no such layer: two copies came within bonding distance (63 starts); a copy rose out of contact with the slab (1 start). DFT didn't try that count. So the last row is where the search ended, and a real layer may saturate before or after it.", "whether_the_methods_agree_on_further_copies": {"margin_eV": 0.05, "on_each_member's_sign": {"agree": 4, "disagree": 0}, "on_each_pair's_order": {"agree": 6, "disagree": 0}}, "run_times": ["a search for a fragment's layers with the learned potential PET-MAD (144 atoms): 3,184 s on 16 vCPUs (Intel Xeon).", "anneals by molecular dynamics, and relaxations with a learned potential, and not DFT, 4 runs (80 to 128 atoms): 102 to 173 s each on one shared H100.", "relaxations with a learned potential, and not DFT, 4 runs (80 to 128 atoms): 2 to 3 s each on one shared H100.", "rev-vdW-DF2 relaxation of a slab in our DFT code, 19 runs (64 to 128 atoms): 22 to 765 s each on 16 vCPUs (AMD EPYC, Intel Xeon).", "rev-vdW-DF2 single point on a slab in our DFT code, with a search for lower electronic states, 6 runs (64 to 128 atoms): 15 to 615 s each on 16 vCPUs (AMD EPYC, Intel Xeon).", "r²SCAN+rVV10 single point on a slab in our DFT code, with a search for lower electronic states, 5 runs (64 to 128 atoms): 111 to 463 s each on 16 vCPUs (AMD EPYC, Intel Xeon).", "optB88-vdW single point on a slab in our DFT code, with a search for lower electronic states, 5 runs (64 to 128 atoms): 29 to 103 s each on 16 vCPUs (AMD EPYC, Intel Xeon).", "RPBE single point on a slab in our DFT code, with a search for lower electronic states, 5 runs (64 to 128 atoms): 24 to 72 s each on 16 vCPUs (AMD EPYC, Intel Xeon)."]}